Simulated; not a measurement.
{"formula": "YbPu(BO3)2", "space_group": "R-3", "property": "magnetic ground state among collinear orders", "method": {"name": "r²SCAN+U (U = 1 eV on Pu)", "program": "dft", "known_error": "Our tests don't give its error for the magnetic order of a compound of Np or Pu, and it can choose the wrong order, or give one to a crystal that really has none."}, "notes": ["The moments are spins alone, and a site's is that within a sphere whose radius is about 0.4 of its atom's shortest bond.", "The values with spin–orbit coupling rest on a further run, with no atom moved and the spins started along c. All the others leave it out. A small change in an actinide's spin doesn't show that the coupling matters little.", "The polarisation is averaged over about 0.1 eV.", "r²SCAN binds trivalent Yb too weakly, by about 0.6 eV for each Yb atom beyond its usual error, and divalent YbCl₂ by 0.4, in our tests against measurement. It also puts Yb's filled 4f levels too high, which narrows the gap of a compound of divalent Yb or closes it.", "The moments on plutonium are the spins alone, without the orbital moment, which opposes the spin and is usually as large or larger. The real moments on plutonium, and their order, may be quite different, or they may vanish. With five 5f electrons plutonium's real moment is about 1 μB at most, and with six it is zero, so a larger spin here doesn't mean a larger real moment."], "caution": "Some of these results are doubtful; see the notes after them.", "values": {"magnetic_order": "ferrimagnetic", "kind_of_order_is_decided_in_this_method": false, "net_moment_μB_per_formula_unit": 4.0, "magnetisation_T": 0.38, "site_moments_μB": {"Yb": -0.71, "Pu": 4.25}, "spin_polarisation_at_fermi_level_percent": 100, "whole_band_gap_of_the_insulating_spin_eV": 4.38, "with_spin_orbit": {"sizes_of_spin_moments_μB": {"Yb": 0.57, "Pu": 4.09}, "net_spin_moment_μB_per_formula_unit": 3.99}, "without_it_on_the_same_k_points": {"sizes_of_spin_moments_μB": {"Yb": 0.71, "Pu": 4.25}, "net_spin_moment_μB_per_formula_unit": 4.0}, "list_of_orders": [{"order": "the ground state's order (spins opposed in none of the Pu–Pu pairs at 4.98 Å and all of the Pu–Yb pairs at 4.04 Å)", "energy_meV_per_magnetic_atom": -15.3}, {"order": "spins opposed in half of the Pu–Pu pairs at 4.98 Å and all of the Pu–Yb pairs at 4.04 Å", "energy_meV_per_magnetic_atom": -13.4}, {"order": "spins opposed in all of the Pu–Pu pairs at 4.98 Å and all of the Pu–Yb pairs at 4.04 Å", "energy_meV_per_magnetic_atom": -13.2}, {"order": "parallel spins", "energy_meV_per_magnetic_atom": 0}]}, "structure": {"cell": {"a": 4.995, "c": 17.083}, "sites": [["Yb", "3a", 0, 0, 0], ["Pu", "3b", 0, 0, 0.5], ["B", "6c", 0, 0, 0.2533], ["O", "18f", -0.0044, 0.2736, 0.2526]], "relaxed_in": "r²SCAN+U (U = 1 eV on Pu)", "starting_structure": "a calculated one from the Alexandria database"}, "ground_state": {"method": "r²SCAN+U", "program": "dft", "energy_above_hull_meV_per_atom": 20}, "notes_on_the_results": {"notes": ["By their coarse meshes of k-points, the list's energies can be several meV off.", "The magnetic order is undecided, since the lowest states are too close to rank with confidence. One of them has opposed spins and no net moment, and the values are for another. Spins are opposed in all of the Pu–Yb pairs at 4.05 Å and in none of the Pu–Pu pairs at 5.00 Å.", "This is the lowest state, but for one that is told of below, found from 18 collinear starts. The list's distances and energies, per Yb or Pu atom, are from rougher runs with fewer k-points, on one structure close to the final one. With the two compared states relaxed and with the full k-points, the lowest of them no longer lies lower. Some spins of a parallel start turned over by themselves, so there is no relaxed parallel state to compare with. The list leaves out further states, from −11.5 up.", "An earlier run with moments ended about 67 meV per atom below the ground state that is given, in a state of the electrons that the final runs didn't find again. So the crystal's energy is probably too high by about that, and the differences between its magnetic orders are in doubt.", "The electrons with a U may settle in several states, and this is the lowest that a search found in this cell.", "It is a half-metal, with its gap in the minority spin.", "The crystal comes out as a metal with its U, which suits insulators: a U favours moments, and an order of charges or orbitals that would open a gap can be missed."]}}